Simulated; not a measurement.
{"formula": "Ca2ZrTiO6", "space_group": "P2_1/c", "property": "infrared spectrum", "method": {"name": "r²SCAN, from the harmonic vibrations at Γ and the Born charges", "program": "dft", "known_error": "In our tests of r²SCAN on 200 measured infrared and Raman lines of 41 crystals, half of the frequencies were within 1.6% and nine in ten within 7%, soft ones worst, but no intensity was compared with a measurement."}, "notes": ["By symmetry, the optical modes are 12Ag + 12Bg, seen in Raman spectra alone; and 17Au + 16Bu, seen in infrared spectra alone.", "Only a few kinds of bond are examined in naming a mode's motion, so it may also stretch others.", "The lines are at their harmonic, transverse frequencies. Stability away from Γ wasn't calculated. Intensities are areas, averaged over directions and for a mole of the formula as it's written. A relative one has the largest as 100, and is null where symmetry forbids the line. Brackets give the direction of the field that is absorbed. Only the main shares of the kinetic energy are given.", "The remaining notes are on the crystal's structure and ground state.", "In a wide-gap oxide of Ti, V, Nb, Ta, Mo or W, the gap in r²SCAN is typically 0 to 15% below the measured edge of absorption, by our tests."], "caution": "Some of these results are doubtful; see the notes after them.", "values": {"infrared_active_lines": 33, "strongest_line_cm-1": 184, "its_intensity_km_per_mol": 2819, "total_intensity_km_per_mol": 15718, "highest_polar_longitudinal_frequency_cm-1": 746, "lines": [{"frequency_cm-1": 111, "symmetry": "Au (∥ b)", "relative_intensity": 2, "raman_active": false, "kinetic_energy": "Zr 48%, O 22%, Ca 19%"}, {"frequency_cm-1": 115, "symmetry": "Bu (⊥ b)", "relative_intensity": 28, "raman_active": false, "kinetic_energy": "O 40%, Zr 35%, Ca 20%"}, {"frequency_cm-1": 138, "symmetry": "Bu (⊥ b)", "relative_intensity": 8, "raman_active": false, "kinetic_energy": "Ti 33%, Zr 29%, Ca 26%"}, {"frequency_cm-1": 140, "symmetry": "Au (∥ b)", "relative_intensity": 13, "raman_active": false, "kinetic_energy": "Ca 45%, Ti 28%, O 18%"}, {"frequency_cm-1": 144, "symmetry": "Bu (⊥ b)", "relative_intensity": 36, "raman_active": false, "kinetic_energy": "Ca 43%, O 36%"}, {"frequency_cm-1": 145, "symmetry": "Au (∥ b)", "relative_intensity": 3, "raman_active": false, "kinetic_energy": "Zr 56%, Ti 35%"}, {"frequency_cm-1": 150, "symmetry": "Ag", "relative_intensity": null, "raman_active": true, "kinetic_energy": "O 76%, Ca 24%"}, {"frequency_cm-1": 165, "symmetry": "Au (∥ b)", "relative_intensity": 2, "raman_active": false, "kinetic_energy": "Ca 61%, Zr 20%"}, {"frequency_cm-1": 175, "symmetry": "Ag", "relative_intensity": null, "raman_active": true, "kinetic_energy": "Ca 90%"}, {"frequency_cm-1": 184, "symmetry": "Bu (⊥ b)", "relative_intensity": 100, "raman_active": false, "kinetic_energy": "O 51%, Zr 24%"}, {"frequency_cm-1": 186, "symmetry": "Au (∥ b)", "relative_intensity": 82, "raman_active": false, "kinetic_energy": "O 49%, Ti 18%, Zr 17%"}, {"frequency_cm-1": 186, "symmetry": "Bg", "relative_intensity": null, "raman_active": true, "kinetic_energy": "Ca 63%, O 37%"}, {"frequency_cm-1": 188, "symmetry": "Ag", "relative_intensity": null, "raman_active": true, "kinetic_energy": "Ca 89%"}, {"frequency_cm-1": 196, "symmetry": "Bu (⊥ b)", "relative_intensity": 60, "raman_active": false, "kinetic_energy": "Zr 35%, O 28%, Ti 20%"}, {"frequency_cm-1": 196, "symmetry": "Bg", "relative_intensity": null, "raman_active": true, "kinetic_energy": "O 62%, Ca 38%"}, {"frequency_cm-1": 202, "symmetry": "Au (∥ b)", "relative_intensity": 4, "raman_active": false, "kinetic_energy": "O 62%, Ca 18%, Zr 16%"}, {"frequency_cm-1": 203, "symmetry": "Bu (⊥ b)", "relative_intensity": 6, "raman_active": false, "kinetic_energy": "Ca 45%, O 28%"}, {"frequency_cm-1": 209, "symmetry": "Bg", "relative_intensity": null, "raman_active": true, "kinetic_energy": "O 75%, Ca 25%"}, {"frequency_cm-1": 218, "symmetry": "Au (∥ b)", "relative_intensity": 2, "raman_active": false, "kinetic_energy": "Ca 53%, O 24%"}, {"frequency_cm-1": 229, "symmetry": "Bg", "relative_intensity": null, "raman_active": true, "kinetic_energy": "Ca 74%, O 26%"}, {"frequency_cm-1": 234, "symmetry": "Bg", "relative_intensity": null, "raman_active": true, "kinetic_energy": "Ca 77%, O 23%"}, {"frequency_cm-1": 249, "symmetry": "Au (∥ b)", "relative_intensity": 18, "raman_active": false, "kinetic_energy": "O 73%"}, {"frequency_cm-1": 258, "symmetry": "Ag", "relative_intensity": null, "raman_active": true, "kinetic_energy": "Ca 76%, O 24%"}, {"frequency_cm-1": 272, "symmetry": "Bu (⊥ b)", "relative_intensity": 9, "raman_active": false, "kinetic_energy": "O 61%, Ca 28%"}, {"frequency_cm-1": 276, "symmetry": "Au (∥ b)", "relative_intensity": 4, "raman_active": false, "kinetic_energy": "O 83%"}, {"frequency_cm-1": 280, "symmetry": "Bu (⊥ b)", "relative_intensity": 3, "raman_active": false, "kinetic_energy": "O 69%, Ca 21%"}, {"frequency_cm-1": 288, "symmetry": "Au (∥ b)", "relative_intensity": 23, "raman_active": false, "kinetic_energy": "O 65%, Ti 22%"}, {"frequency_cm-1": 291, "symmetry": "Ag", "relative_intensity": null, "raman_active": true, "kinetic_energy": "O 94%"}, {"frequency_cm-1": 310, "symmetry": "Bu (⊥ b)", "relative_intensity": 10, "raman_active": false, "kinetic_energy": "O 58%, Ca 22%"}, {"frequency_cm-1": 322, "symmetry": "Ag", "relative_intensity": null, "raman_active": true, "kinetic_energy": "O 90%"}, {"frequency_cm-1": 333, "symmetry": "Au (∥ b)", "relative_intensity": 2, "raman_active": false, "kinetic_energy": "O 55%, Ca 24%"}, {"frequency_cm-1": 343, "symmetry": "Bg", "relative_intensity": null, "raman_active": true, "kinetic_energy": "O 87%"}, {"frequency_cm-1": 360, "symmetry": "Ag", "relative_intensity": null, "raman_active": true, "kinetic_energy": "O 96%"}, {"frequency_cm-1": 368, "symmetry": "Bg", "relative_intensity": null, "raman_active": true, "kinetic_energy": "O 95%"}, {"frequency_cm-1": 369, "symmetry": "Bu (⊥ b)", "relative_intensity": 26, "raman_active": false, "kinetic_energy": "Ti 40%, O 36%, Zr 23%"}, {"frequency_cm-1": 372, "symmetry": "Bu (⊥ b)", "relative_intensity": 21, "raman_active": false, "kinetic_energy": "Ti 46%, O 29%, Zr 23%"}, {"frequency_cm-1": 372, "symmetry": "Au (∥ b)", "relative_intensity": 6, "raman_active": false, "kinetic_energy": "Ti 51%, Zr 28%, O 17%"}, {"frequency_cm-1": 382, "symmetry": "Bu (⊥ b)", "relative_intensity": 5, "raman_active": false, "kinetic_energy": "O 68%, Ti 19%"}, {"frequency_cm-1": 441, "symmetry": "Bu (⊥ b)", "relative_intensity": 2, "raman_active": false, "kinetic_energy": "O 47%, Ti 29%", "motion": "stretches Ti–O"}, {"frequency_cm-1": 442, "symmetry": "Bg", "relative_intensity": null, "raman_active": true, "kinetic_energy": "O 99%"}, {"frequency_cm-1": 443, "symmetry": "Au (∥ b)", "relative_intensity": 1, "raman_active": false, "kinetic_energy": "O 71%, Ti 16%", "motion": "stretches Ti–O"}, {"frequency_cm-1": 445, "symmetry": "Ag", "relative_intensity": null, "raman_active": true, "kinetic_energy": "O 100%"}, {"frequency_cm-1": 445, "symmetry": "Au (∥ b)", "relative_intensity": 0, "raman_active": false, "kinetic_energy": "O 73%, Ti 16%", "motion": "stretches Ti–O and Zr–O"}, {"frequency_cm-1": 450, "symmetry": "Ag", "relative_intensity": null, "raman_active": true, "kinetic_energy": "O 100%"}, {"frequency_cm-1": 477, "symmetry": "Bu (⊥ b)", "relative_intensity": 0, "raman_active": false, "kinetic_energy": "O 83%", "motion": "stretches Zr–O"}, {"frequency_cm-1": 481, "symmetry": "Bg", "relative_intensity": null, "raman_active": true, "kinetic_energy": "O 100%"}, {"frequency_cm-1": 495, "symmetry": "Au (∥ b)", "relative_intensity": 12, "raman_active": false, "kinetic_energy": "O 97%", "motion": "stretches Zr–O and Ti–O"}, {"frequency_cm-1": 505, "symmetry": "Au (∥ b)", "relative_intensity": 16, "raman_active": false, "kinetic_energy": "O 90%", "motion": "stretches Zr–O"}, {"frequency_cm-1": 506, "symmetry": "Bu (⊥ b)", "relative_intensity": 29, "raman_active": false, "kinetic_energy": "O 97%", "motion": "stretches Zr–O"}, {"frequency_cm-1": 521, "symmetry": "Bg", "relative_intensity": null, "raman_active": true, "kinetic_energy": "O 100%", "motion": "stretches Zr–O and Ti–O"}, {"frequency_cm-1": 522, "symmetry": "Bu (⊥ b)", "relative_intensity": 23, "raman_active": false, "kinetic_energy": "O 96%", "motion": "stretches Zr–O"}, {"frequency_cm-1": 522, "symmetry": "Ag", "relative_intensity": null, "raman_active": true, "kinetic_energy": "O 100%", "motion": "stretches Zr–O and Ti–O"}, {"frequency_cm-1": 529, "symmetry": "Au (∥ b)", "relative_intensity": 0, "raman_active": false, "kinetic_energy": "O 58%, Ti 28%"}, {"frequency_cm-1": 533, "symmetry": "Ag", "relative_intensity": null, "raman_active": true, "kinetic_energy": "O 100%", "motion": "stretches Zr–O and Ti–O"}, {"frequency_cm-1": 727, "symmetry": "Bg", "relative_intensity": null, "raman_active": true, "kinetic_energy": "O 97%", "motion": "stretches Zr–O and Ti–O"}, {"frequency_cm-1": 762, "symmetry": "Bg", "relative_intensity": null, "raman_active": true, "kinetic_energy": "O 100%", "motion": "stretches Zr–O and Ti–O"}, {"frequency_cm-1": 789, "symmetry": "Ag", "relative_intensity": null, "raman_active": true, "kinetic_energy": "O 100%", "motion": "stretches Zr–O and Ti–O"}]}, "structure": {"cell": {"a": 5.47, "b": 5.62, "c": 9.523, "beta": 124.81}, "sites": [["Ca", "4e", 0.2623, 0.0491, 0.7501], ["Zr", "2a", 0, 0, 0], ["Ti", "2d", 0.5, 0, 0.5], ["O", "4e", 0.1645, 0.0303, 0.2582], ["O", "4e", 0.2601, 0.6975, 0.0487], ["O", "4e", 0.3556, 0.2119, 0.0503]], "relaxed_in": "r²SCAN", "starting_structure": "a calculated one from the Alexandria database"}, "ground_state": {"method": "r²SCAN", "program": "dft", "energy_above_hull_meV_per_atom": 13, "magnetic_order": "none"}, "notes_on_the_results": {"notes": ["The second strongest line, at 186 cm⁻¹, is 82% as strong as the strongest, so a small error could make them change places.", "The Born charges, as means over directions and each element's atoms, are 2.40 for Ca, 6.19 for Zr, 6.27 for Ti and −2.88 for O. A line's dipole needn't follow from the mean Born charges, since their principal values run from −4.86 to −1.77 for O."]}, "run_times": {"this_property": ["r²SCAN DFPT Γ-point phonons, permittivity and Born charges with their ground state (20 atoms, 36 k-points, further k-points of its own for the field's response): 55 s on 16 vCPUs (AMD EPYC)."]}}